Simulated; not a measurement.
{"formula": "ZnInSbF6", "space_group": "P3", "property": "orbital make-up of the electronic states", "method": {"name": "r²SCAN+rVV10, with Löwdin's projections of the states", "program": "our DFT code", "known_error": "In our tests on 61 crystals, our DFT code and VASP agreed within 0.05 eV on a centre and 1 point on a share nine times in ten, but another choice of orbitals often changes a share by 10 to 60% of itself, and typically moves a centre by 0.1 eV, or by 0.3 for an early metal's d and 0.7 for a metal's p."}, "notes": ["Our DFT code projects the states on free atoms' orbitals, made orthogonal by Löwdin's method, and our own script averages over energy, so counts and shares are approximate.", "A shell's centre is the mean energy of the middle 80% of its filled states, over all its element's atoms, and its marks are the means around their 10% and 90% points. Its count includes its share of the bonds, so a formally empty shell has one too.", "What a shell has below the lowest energy that is counted, as in the 2s bands of N, O and F, is left out, so its count can be short.", "In our tests against measurement (in arXiv:1505.05245 and arXiv:2007.11150), r²SCAN put the d states of Zn and Cd 1.6 to 3.2 eV too high.", "Energies are from the valence-band top, and states are counted down to −12 eV, or −17 for Zn 3d, In 5s and Sb 5s. A shell may have gaps between its marks, so its centre is a mean and needn't be a level. Weight in a distant band can pull a mark far out, and the centre too.", "The shares of the highest filled and the lowest empty state are means over any states that are degenerate with them. Those within 0.3 eV can differ, since a flatter band nearby can outweigh that state.", "The rest of the states lies in shells that aren't named, such as most elements' outer s, or in no orbital, as between the atoms. Most metals' empty p shells aren't projected on, so their neighbours' counts and shares take in part of that weight.", "These states are calculated without spin–orbit coupling, which would split In 5p and Sb 5p.", "The remaining notes are on the crystal's structure and ground state.", "The gap of a halide in r²SCAN+rVV10 is typically 25 to 35% too narrow, by our tests.", "With spin–orbit coupling a gap in r²SCAN+rVV10 is usually too narrow, so it needn't be nearer the real one than the gap without."], "structure": {"cell": {"a": 5.741, "c": 5.088}, "sites": [["Zn", "1a", 0, 0, 0], ["In", "1b", "1/3", "2/3", 0.5223], ["Sb", "1c", "2/3", "1/3", 0.0542], ["F", "3d", 0.0691, 0.3302, 0.19], ["F", "3d", 0.3623, 0.2348, 0.794]], "relaxed_in": "r²SCAN+rVV10", "starting_structure": "a calculated one from the Alexandria database"}, "values": {"filled_shells": {"Zn 3d": {"electrons_per_atom": 10.0, "centre_eV": -5.46, "lower_mark_eV": -7.0, "upper_mark_eV": -3.3}, "In 5s": {"electrons_per_atom": 1.8, "centre_eV": -1.0, "lower_mark_eV": -5.8, "upper_mark_eV": -0.1}, "In 5p": {"electrons_per_atom": 0.5, "centre_eV": -4.31, "lower_mark_eV": -6.8, "upper_mark_eV": -0.3}, "Sb 5s": {"electrons_per_atom": 1.7, "centre_eV": -7.11, "lower_mark_eV": -10.1, "upper_mark_eV": -2.0}, "Sb 5p": {"electrons_per_atom": 1.2, "centre_eV": -5.75, "lower_mark_eV": -7.1, "upper_mark_eV": -2.0}, "F 2p": {"electrons_per_atom": 5.6, "centre_eV": -5.1, "lower_mark_eV": -7.1, "upper_mark_eV": -3.3}}, "shares_within_0.3_eV_of_the_valence_band_top_percent": {"In 5s": 70, "F 2p": 20, "In 5p": 4, "Sb 5p": 2, "Zn 3d": 1, "Sb 5s": 1, "the rest": 2}, "shares_within_0.3_eV_of_the_conduction_band_bottom_percent": {"Sb 5p": 41, "In 5p": 28, "F 2p": 11, "In 5s": 1, "the rest": 19}, "shares_of_the_highest_filled_state_percent": {"In 5s": 72, "F 2p": 22, "In 5p": 4, "Zn 3d": 1, "the rest": 1}, "shares_of_the_lowest_empty_state_percent": {"Sb 5p": 39, "In 5p": 31, "F 2p": 10, "the rest": 20}}, "ground_state": {"method": "r²SCAN+rVV10", "program": "our DFT code", "energy_above_hull_meV_per_atom": 199, "magnetic_order": "none"}, "run_times": {"this_property": ["Our DFT code, r²SCAN+rVV10 single point with density of states (9 atoms, 5×5×5 k-mesh, 11×11×11 k-mesh for the density of states): 22 s on 16 vCPUs (AMD EPYC)."]}}